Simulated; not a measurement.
{"formula": "TiCo2", "space_group": "Fd-3m", "property": "shifts of the vibrations at Γ with pressure", "method": {"name": "harmonic modes at Γ, from force constants by displacements in r²SCAN, in cells with 2% less and more volume, with the shape and atoms relaxed, in the same magnetic order", "program": "The DFT code, with our own scripts for the modes and their slopes", "known_error": "In our only test on a metal, Sb, the slope was nearly twice the measured one, while in 14 insulators without moments, half of 62 measured slopes, all under 10 cm⁻¹ per GPa, were met within 0.4."}, "notes": ["A Grüneisen parameter is −d ln ν/d ln V, and a slope is that times the frequency over the bulk modulus, both at zero pressure and 0 K.", "In our tests, two codes' Grüneisen parameters differed by up to 0.15 for lines above 170 cm⁻¹, and mostly by up to 0.4 for those from 90 to 150, and none under 90 was compared. For a line near 90 cm⁻¹ that pressure softens fast, they were −5.9 and −4.4.", "In our tests on 20 non-magnetic metals in r²SCAN, 1.5 times the k-points along each axis changed the highest line's Grüneisen parameter by 3% or less in 18, and by 10 and 14% in the other two.", "The k-points can move a metal's low modes far: in our tests a denser mesh raised one by half in one metal, and made a large imaginary one real in another.", "The remaining notes are on the crystal's structure and ground state.", "r²SCAN puts the magnetic metals Cr, Fe and Co too low in energy beside many of their compounds, so one that has been made can seem unstable, most of all where that element is among its competing phases.", "r²SCAN can give a metal moments that are too large, or that the real one lacks, and can choose the wrong order."], "caution": "Some of these results are doubtful; see the notes after them.", "values": {"highest_mode_slope_cm-1_per_GPa": 4.1, "highest_mode_gruneisen_parameter": 1.99, "least_gruneisen_parameter_of_modes_from_50_cm-1": 0.0, "modes": [{"frequency_cm-1": 114, "symmetry": "T2u", "allowed_in": "neither Raman nor infrared", "gruneisen_parameter": 0.0, "slope_cm-1_per_GPa": 0.0, "kinetic_energy_and_motion": "Co 100%"}, {"frequency_cm-1": 146, "symmetry": "T1u", "allowed_in": "infrared", "gruneisen_parameter": 1.7, "slope_cm-1_per_GPa": 1.4, "kinetic_energy_and_motion": "Ti 62%, Co 38%"}, {"frequency_cm-1": 183, "symmetry": "T2g", "allowed_in": "Raman", "gruneisen_parameter": 2.01, "slope_cm-1_per_GPa": 2.0, "kinetic_energy_and_motion": "Ti 100%"}, {"frequency_cm-1": 255, "symmetry": "Eu", "allowed_in": "neither Raman nor infrared", "gruneisen_parameter": 1.39, "slope_cm-1_per_GPa": 2.0, "kinetic_energy_and_motion": "Co 100%"}, {"frequency_cm-1": 279, "symmetry": "T1u", "allowed_in": "infrared", "gruneisen_parameter": 1.91, "slope_cm-1_per_GPa": 3.0, "kinetic_energy_and_motion": "Co 91%"}, {"frequency_cm-1": 375, "symmetry": "A2u", "allowed_in": "neither Raman nor infrared", "gruneisen_parameter": 1.99, "slope_cm-1_per_GPa": 4.1, "kinetic_energy_and_motion": "Co 100%"}], "bulk_modulus_GPa": 180}, "structure": {"origin_choice": 2, "cell": {"a": 6.688}, "sites": [["Ti", "8a", 0.125, 0.125, 0.125], ["Co", "16d", 0.5, 0.5, 0.5]], "relaxed_in": "r²SCAN", "starting_structure": "a measured one from the Crystallography Open Database"}, "ground_state": {"method": "r²SCAN", "program": "dft", "energy_above_hull_meV_per_atom": 48, "magnetic_order": "ferrimagnetic"}, "notes_on_the_results": {"notes": ["If it's really a metal, free electrons largely hide the infrared lines.", "A separate calculation of its harmonic spectrum, by frozen waves, found no imaginary mode at its own wavevectors."]}, "run_times": {"this_property": ["r²SCAN relaxation in a fixed cell, 3 runs (6 atoms, 11×11×11 k-mesh, spin-polarised, 1 step): 5 to 6 s each on 16 vCPUs (AMD EPYC), summing to 16 s.", "r²SCAN finite-difference Γ-point phonons with their ground state, 3 runs (6 atoms, 11×11×11 k-mesh, spin-polarised): 68 to 88 s each on 16 vCPUs (AMD EPYC), summing to 3.9 min.", "Together these used 67 vCPU-minutes."]}}